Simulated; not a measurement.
{"formula": "Sn2S3", "space_group": "Pnma", "property": "relaxed structure and ground state", "method": {"name": "AM05", "program": "VASP 6.6.1", "in_general": "The crystal is relaxed with density functional theory in VASP, a plane-wave PAW code, using AM05, a GGA functional, with spin. DFT starts from a learned potential's guess (PET-MAD or PET-OMat) where that lies near the starting structure, and from the starting structure too where the guess goes far. A few collinear magnetic orders are tried wherever a moment survives, and the relaxation keeps the starting symmetry unless such an order lowers it. All this is at 0 K, for perfectly ordered crystals, without zero-point energy, spin–orbit coupling, a Hubbard U or long-range dispersion forces. VASP gives the energies, forces and stresses, and our own optimiser moves the atoms and the cell, with the stress corrected for the finite cutoff."}, "structure": {"cell": {"a": 9.038, "b": 3.755, "c": 14.11}, "sites": [["Sn", "4c", 0.0243, 0.25, 0.1649], ["Sn", "4c", 0.1623, 0.25, 0.5501], ["S", "4c", 0.0178, 0.25, 0.3933], ["S", "4c", 0.1636, 0.25, 0.9941], ["S", "4c", 0.2835, 0.25, 0.7099]], "relaxed_in": "AM05", "starting_structure": "a measured one from the Crystallography Open Database", "before_relaxation": {"space_group": "Pnma", "cell": {"a": 8.878, "b": 3.751, "c": 14.02}, "sites": [["Sn", "4c", 0.0149, 0.25, 0.1694], ["Sn", "4c", 0.1649, 0.25, 0.552], ["S", "4c", 0.0195, 0.25, 0.3936], ["S", "4c", 0.1612, 0.25, 0.9952], ["S", "4c", 0.2863, 0.25, 0.7125]]}}, "values": {"volume_Å3_per_atom": 23.94, "density_g_per_cm3": 4.63, "band_gap_eV": 0.64, "least_direct_gap_eV": 0.75, "magnetic_order": "none"}, "measured": ["Measured at an unlisted temperature: a = 8.878 Å, b = 3.751 Å and c = 14.020 Å (Kniep et al., Acta Crystallographica B, 1982; COD 9011236). The relaxed volume is 2.6% larger. In the measured cell, the relaxed fractional coordinates put every atom within 0.11 Å of its measured place."], "notes_on_the_results": {"notes": ["Relaxed Sn₂S₃: space group Pnma, 20 atoms in the primitive cell, 23.94 Å³ per atom, 4.63 g/cm³", "Neighbours: Sn1 has 4 S (2 at 2.64, 1 at 2.72 and 1 at 3.22 Å) [SnS₄, all to one side, with angles of 77, 85, 91 and 153°; 2 more S at 3.38 Å]. Sn2 has 6 S (1 at 2.51, 3 at 2.57 and 2 at 2.61 Å) [SnS₆ octahedron, angles 87 to 94°]. S1 has 4 Sn (1 at 2.57, 2 at 2.61 and 1 at 3.22 Å). S2 has 3 Sn (2 at 2.57 and 1 at 2.72 Å). S3 has 3 Sn (1 at 2.51 and 2 at 2.64 Å). The shortest Sn–Sn distance is 3.75 Å.", "The strongest bonds, judged by their lengths, form chains, and the shortest contact between those is Sn–S at 3.22 Å.", "Elemental S couldn't be calculated in AM05, so there is no formation energy.", "Magnetism: no moments survive from a start with parallel spins.", "Band gap (AM05): 0.64 eV, indirect, from a point near k = (0.14, 0, 0.01) to the zone-boundary point k = (0.5, 0, 0.5). The least direct gap is 0.75 eV, at a point near k = (0.13, 0, 0.33). Here k is in the reciprocal axes of the conventional cell."]}, "run_times": {"this_calculation": ["VASP, AM05 single point (20 atoms, 12 k-points, spin-polarised, light settings): 66 s on 32 vCPUs (Intel Xeon).", "The learned potential PET-OMat, finite-difference Hessian to precondition DFT's relaxation, 2 runs (20 atoms): 7 to 12 s each on 4 vCPUs (Intel Xeon).", "VASP, AM05 relaxation, 2 runs (20 atoms): 3.7 min (20 k-points, 5 steps) and 17 min (48 k-points, 3 steps) on 32 vCPUs.", "VASP, AM05 single point with band energies (20 atoms, 48 k-points, bands at 197 k-points): 12 min on 32 vCPUs (AMD EPYC).", "Together these used 19 vCPU-hours."]}}